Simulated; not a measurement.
{"formula": "Ti6CoP2", "space_group": "P-62m", "property": "Bader charges", "method": {"name": "r²SCAN, with Bader's analysis of the density", "program": "our DFT code", "known_error": "In our tests on over 100 crystals, our DFT code's and VASP's mean charges of an element differed by 0.01 e in the median, and by about 0.3 e at most, in perchlorates, where our DFT code's match a calculation with all the electrons."}, "notes": ["A Bader charge is not an oxidation state: in a salt it's usually smaller, and in an alloy it also counts how the atoms share the space.", "Our own script averages the atoms' charges, and gives any maximum of the density on a bond between two like atoms of a non-metal or metalloid to those atoms.", "Electrons between the atoms, as in an electride, count as an atom's unless the density has a maximum there.", "The remaining notes are on the crystal's structure and ground state.", "r²SCAN puts the magnetic metals Cr, Fe and Co too low in energy beside many of their compounds, so one that has been made can seem unstable, most of all where that element is among its competing phases."], "caution": "The crystal's structure or ground state is in some doubt; see the notes after the results.", "values": {"mean_charges_e": {"Ti": 1.07, "Co": -2.34, "P": -2.04}, "mean_basin_volumes_Å3": {"Ti": 11.4, "Co": 20.2, "P": 21.6}}, "structure": {"cell": {"a": 6.814, "c": 3.281}, "sites": [["Ti", "3f", 0.4144, 0, 0], ["Ti", "3g", 0.7466, 0, 0.5], ["Co", "1a", 0, 0, 0], ["P", "2d", "1/3", "2/3", 0.5]], "relaxed_in": "r²SCAN", "starting_structure": "a calculated one from the Open Quantum Materials Database"}, "ground_state": {"method": "r²SCAN", "program": "our DFT code", "energy_above_hull_meV_per_atom": 51, "magnetic_order": "antiferromagnetic"}, "notes_on_the_results": {"notes": ["The remaining notes are on the crystal's structure and ground state.", "DFT often gives a metal weak moments that the real one lacks, so this one's may not be real."]}, "run_times": {"this_property": ["Our DFT code, r²SCAN single point with Bader charges (18 atoms, 512 k-points, spin-polarised): 1.9 min on 16 vCPUs (AMD EPYC)."]}}